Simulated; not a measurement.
{"formula": "PH4At", "space_group": "P4/nmm", "property": "band gap", "method": {"name": "HSE06, without phonons or spin–orbit coupling, but for the values that name the coupling", "program": "dft", "known_error": "In our tests on crystals of molecules or rare-gas atoms, HSE06's gap was 2 to 4.6 eV narrower than our G₀W₀'s and 3.8 narrower than one measured band gap, though 0.3 above one edge of absorption."}, "notes": ["HSE06's band edges were sought on its k-mesh, at points where the ground state's bands lie at or near their edges, and where its own levels pointed to a narrower gap. So a place that symmetry doesn't fix is usually taken from those bands, and is only rough.", "The change that spin–orbit coupling makes to the gap is from HSE06 made self-consistent with it.", "Coordinates of k are in the reciprocal axes of the conventional cell.", "The remaining notes are on the crystal's structure and ground state.", "Nearly all the compounds of At from which the hull is built are copies of like elements' compounds, so a missing competing phase is likelier than usual.", "Spin–orbit coupling, left out unless a result names it, is strong in At. In our r²SCAN tests it raised four astatides' formation energies by 0.2 eV per At atom, lowered KAtF₄'s by as much, and narrowed the astatides' gaps by up to 0.9 eV."], "structure": {"origin_choice": 2, "cell": {"a": 6.363, "c": 4.714}, "sites": [["P", "2a", 0.75, 0.25, 0], ["H", "8i", 0.25, 0.5704, 0.1749], ["At", "2c", 0.25, 0.25, 0.6061]], "relaxed_in": "r²SCAN+rVV10", "starting_structure": "a guess, made by putting other elements into another crystal's structure, with its cell estimated from like compounds, by learned potentials and a fit to DFT's volumes"}, "values": {"band_gap_eV": 4.11, "gap_type": "indirect, but nearly direct", "valence_top_at": "Γ", "conduction_bottom_at": "near k = (0, 0, 0.06)", "least_direct_gap_eV": 4.12, "least_direct_gap_at": "near k = (0, 0, 0.06)", "band_gap_with_spin_orbit_eV": 3.23, "least_direct_gap_with_spin_orbit_eV": 3.25}, "ground_state": {"method": "r²SCAN+rVV10", "program": "dft", "energy_above_hull_meV_per_atom": 0, "band_gap_eV": 3.64, "band_gap_with_spin_orbit_eV": 2.83, "magnetic_order": "none"}, "notes_on_the_results": {"notes": ["At their nearest, the two edges' k-points lie 0.07 Å⁻¹ apart."]}, "run_times": {"this_property": ["HSE06 single point with band energies, 2 runs (12 atoms, 36 k-points): 11 s (bands at 6 k-points) and 14 s (bands at 2 k-points) on 16 vCPUs (Intel Xeon).", "HSE06+SOC single point with band energies (12 atoms, 36 k-points, bands at 2 k-points): 2.3 min on 16 vCPUs (Intel Xeon).", "Together these used 43 vCPU-minutes."]}}